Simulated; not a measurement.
{"material": "monolayer MoS₂ on Os(10-10)", "family": "contacts to monolayer semiconductors", "design": {"channel": "MoS2", "contact": "Os", "face": "(10-10)"}, "system": "monolayer MoS₂ on Os(10-10)", "channel": "MoS₂", "contact": "Os", "contact_structure": "hcp", "contact_face": "(10-10)", "method": "One unstrained sheet on a slab of the contact, relaxed in r²SCAN+rVV10 by our DFT code, with 0.1 eV of Gaussian smearing, from a structure that the learned potential PET-MAD had chosen and relaxed. The free sheet's HSE06 band edges, with spin–orbit shifts from r²SCAN in VASP, are placed by the electrostatic potential at the sheet's innermost atoms. The values are the cells' weighted mean.", "check_against_measurements": {"summary": "Against published spectra of 18 monolayers on clean conductors (such as those of Bruix et al.), hole barriers were 0.20 eV off (root mean square, and 0.64 at worst), and the change from one channel to another 0.13 eV off, while three monolayer transistors' electron barriers (Xing et al. and Liu et al.) were 0.16 to 0.63 eV under the calculated ones. The change from one contact to another is much less sure: in those spectra it was 0.23 eV off, no better than predicting no change (0.20), and in devices, mostly of thicker flakes that were calculated as one sheet, it was 0.34 eV off against 0.42, a gain that rests on one laboratory's series, with only 5 of 14 large calculated changes measured at half their size or more. One more measured contact gave no result, as its relaxation didn't settle. A later comparison, with one spectrum each of MoSSe, WSSe, PtTe₂, phosphorene, arsenene and PbI₂ (such as that of Sakano et al.), was worse: their hole barriers were 0.38 eV off (0.73 for phosphorene), and a change of channel 0.41 eV, against 0.73 for predicting none. Beyond those, only the dichalcogenides of Mo and W, PtSe₂, InSe and GaSe were compared. The other properties, the metallic compounds and most of the other contacts weren't.", "properties": {"electron barrier": {"bar": "missed, with an error of 0.23 eV in a change of contact in spectra, against 0.20 for predicting no change, though it met the bar in devices and, over all the spectra, for a change of channel", "least_change_taken_as_resolved": "0.45 eV"}, "hole barrier": {"bar": "missed, with an error of 0.23 eV in a change of contact in spectra, against 0.20 for predicting no change, though it met the bar in devices and, over all the spectra, for a change of channel", "least_change_taken_as_resolved": "0.45 eV"}}, "failed": {"a barrier's change between two contacts, against spectra": "an error in a change of 0.23 eV, against a bar of 0.40 and 0.20 for predicting no change, though it beat that against devices"}}, "limits": "This is an ideal, clean and static contact to an undoped sheet, unlike a metal that is evaporated straight onto one. The free sheet's edges are moved rigidly, which leaves out the contact's screening of the gap and the mixing of their states. Barriers read from transistors can be far lower. Only pure Fe, Co and Ni have spin, and no charge density wave is looked for, though a contact's free top layer can relax into one. The sheet can shift one thin slab's work function by up to about 0.3 eV.", "caution": "Some of these results are doubtful; see the notes after them.", "definitions": "The electron barrier is the sheet's conduction edge less the Fermi level, and the hole barrier the Fermi level less its valence edge. The spacing is between the two facing planes of atoms. The work of separation parts the two without letting either relax.", "free_sheet": {"structure": "2H", "lattice_A": [3.172, 3.172], "ionisation_energy_eV": 6.305, "electron_affinity_eV": 4.228}, "values": {"electron_barrier_eV": 0.823, "hole_barrier_eV": 1.254, "work_function_of_slab_underside_eV": 5.193, "vacuum_level_change_on_adding_sheet_eV": -0.214, "rigid_work_of_separation_J_per_m2": 1.865, "spacing_between_outer_planes_A": 2.249}, "cells": [{"contact_thickness": "8 planes", "contact_strains": [0.0059, -0.0182], "area_A2": 69.72, "weight": 0.5, "values": {"electron_barrier_eV": 0.817, "hole_barrier_eV": 1.261, "work_function_of_slab_underside_eV": 5.192, "vacuum_level_change_on_adding_sheet_eV": -0.22, "rigid_work_of_separation_J_per_m2": 1.89, "spacing_between_outer_planes_A": 2.257}, "largest_force_eV_per_A": 0.019, "structure_from_learned_potential": {"cell_A": [[0.0, 5.495, 0.0], [-12.689, 0.0, 0.0], [0.0, 0.0, 27.214]], "symbols": ["Mo", "S", "S", "Mo", "S", "S", "Mo", "S", "S", "Mo", "S", "S", "Mo", "S", "S", "Mo", "S", "S", "Mo", "S", "S", "Mo", "S", "S", "Os", "Os", "Os", "Os", "Os", "Os", "Os", "Os", "Os", "Os", "Os", "Os", "Os", "Os", "Os", "Os", "Os", "Os", "Os", "Os", "Os", "Os", "Os", "Os", "Os", "Os", "Os", "Os", "Os", "Os", "Os", "Os", "Os", "Os", "Os", "Os", "Os", "Os", "Os", "Os", "Os", "Os", "Os", "Os", "Os", "Os", "Os", "Os"], "positions_A": [[-9.813, 3.718, 18.584], [-9.795, 5.532, 20.169], [-9.694, 5.539, 17.015], [-11.344, 6.468, 18.584], [-11.361, 8.28, 20.17], [-11.461, 8.287, 17.014], [-6.597, 3.725, 18.613], [-6.615, 5.536, 20.214], [-6.617, 5.552, 17.09], [-8.189, 6.453, 18.641], [-8.215, 8.316, 20.156], [-8.202, 8.282, 17.031], [-3.432, 3.719, 18.651], [-3.434, 5.558, 20.2], [-3.495, 5.534, 17.042], [-5.035, 6.464, 18.651], [-5.033, 8.305, 20.2], [-4.97, 8.282, 17.044], [-0.277, 3.706, 18.642], [-0.252, 5.569, 20.156], [-0.263, 5.536, 17.032], [-1.87, 6.472, 18.614], [-1.853, 8.283, 20.214], [-1.846, 8.3, 17.09], [-8.417, 2.749, 14.75], [-4.32, 2.749, 14.778], [0.063, 2.749, 14.807], [-8.524, 0.002, 14.808], [-4.141, 0.001, 14.777], [-0.044, 0.003, 14.75], [-6.344, 4.176, 13.979], [-2.111, 4.077, 13.983], [-10.572, 4.127, 13.974], [-6.344, 1.329, 13.983], [-2.11, 1.428, 13.978], [-10.572, 1.381, 13.974], [-8.46, 4.121, 12.428], [-4.23, 4.121, 12.428], [0.0, 4.121, 12.428], [-8.46, 1.374, 12.428], [-4.23, 1.374, 12.428], [0.0, 1.374, 12.428], [-6.345, 0.0, 11.654], [-2.115, 0.0, 11.654], [-10.574, 0.0, 11.654], [-6.345, 2.747, 11.654], [-2.115, 2.747, 11.654], [-10.574, 2.747, 11.654], [-8.46, 5.495, 10.032], [-4.23, 5.495, 10.032], [0.0, 5.495, 10.032], [-8.46, 2.747, 10.032], [-4.23, 2.747, 10.032], [0.0, 2.747, 10.032], [-6.345, 1.374, 9.239], [-2.115, 1.374, 9.239], [-10.574, 1.374, 9.239], [-6.345, 4.121, 9.239], [-2.115, 4.121, 9.239], [-10.574, 4.121, 9.239], [-8.46, 1.374, 7.672], [-4.23, 1.374, 7.672], [0.0, 1.374, 7.672], [-8.46, 4.121, 7.672], [-4.23, 4.121, 7.672], [0.0, 4.121, 7.672], [-6.345, 2.747, 7.0], [-2.115, 2.747, 7.0], [-10.574, 2.747, 7.0], [-6.345, 0.0, 7.0], [-2.115, 0.0, 7.0], [-10.574, 0.0, 7.0]]}, "structure_after_dft": {"cell_A": [[0.0, 5.495, 0.0], [-12.689, 0.0, 0.0], [0.0, 0.0, 27.214]], "symbols": ["Mo", "S", "S", "Mo", "S", "S", "Mo", "S", "S", "Mo", "S", "S", "Mo", "S", "S", "Mo", "S", "S", "Mo", "S", "S", "Mo", "S", "S", "Os", "Os", "Os", "Os", "Os", "Os", "Os", "Os", "Os", "Os", "Os", "Os", "Os", "Os", "Os", "Os", "Os", "Os", "Os", "Os", "Os", "Os", "Os", "Os", "Os", "Os", "Os", "Os", "Os", "Os", "Os", "Os", "Os", "Os", "Os", "Os", "Os", "Os", "Os", "Os", "Os", "Os", "Os", "Os", "Os", "Os", "Os", "Os"], "positions_A": [[-9.803, 3.717, 18.559], [-9.789, 5.536, 20.128], [-9.652, 5.546, 16.995], [-11.352, 6.464, 18.56], [-11.366, 8.283, 20.128], [-11.504, 8.293, 16.996], [-6.6, 3.734, 18.599], [-6.613, 5.536, 20.204], [-6.621, 5.559, 17.072], [-8.168, 6.472, 18.643], [-8.214, 8.332, 20.141], [-8.198, 8.283, 17.021], [-3.421, 3.727, 18.646], [-3.437, 5.57, 20.176], [-3.521, 5.544, 17.032], [-5.045, 6.474, 18.646], [-5.029, 8.316, 20.176], [-4.944, 8.292, 17.032], [-0.298, 3.724, 18.643], [-0.252, 5.584, 20.141], [-0.268, 5.536, 17.021], [-1.866, 6.482, 18.599], [-1.853, 8.284, 20.205], [-1.846, 8.307, 17.073], [-8.391, 2.746, 14.745], [-4.36, 2.746, 14.761], [0.116, 2.74, 14.813], [-8.574, -0.007, 14.815], [-4.1, -0.002, 14.76], [-0.07, -0.001, 14.745], [-6.356, 4.197, 13.998], [-2.104, 4.062, 14.006], [-10.575, 4.129, 13.976], [-6.356, 1.315, 14.006], [-2.103, 1.45, 13.998], [-10.573, 1.381, 13.976], [-8.46, 4.121, 12.429], [-4.23, 4.121, 12.429], [0.0, 4.121, 12.429], [-8.46, 1.374, 12.429], [-4.23, 1.374, 12.429], [0.0, 1.374, 12.429], [-6.345, 0.0, 11.675], [-2.115, 0.0, 11.675], [-10.574, 0.0, 11.675], [-6.345, 2.747, 11.675], [-2.115, 2.747, 11.675], [-10.574, 2.747, 11.675], [-8.46, 5.495, 10.04], [-4.23, 5.495, 10.04], [0.0, 5.495, 10.04], [-8.46, 2.747, 10.04], [-4.23, 2.747, 10.04], [0.0, 2.747, 10.04], [-6.345, 1.374, 9.255], [-2.115, 1.374, 9.255], [-10.574, 1.374, 9.255], [-6.345, 4.121, 9.255], [-2.115, 4.121, 9.255], [-10.574, 4.121, 9.255], [-8.46, 1.374, 7.672], [-4.23, 1.374, 7.672], [0.0, 1.374, 7.672], [-8.46, 4.121, 7.672], [-4.23, 4.121, 7.672], [0.0, 4.121, 7.672], [-6.345, 2.747, 6.995], [-2.115, 2.747, 6.995], [-10.574, 2.747, 6.995], [-6.345, 0.0, 6.995], [-2.115, 0.0, 6.995], [-10.574, 0.0, 6.995]]}}, {"contact_thickness": "10 planes", "contact_strains": [0.0059, -0.0182], "area_A2": 69.72, "weight": 0.5, "values": {"electron_barrier_eV": 0.83, "hole_barrier_eV": 1.248, "work_function_of_slab_underside_eV": 5.195, "vacuum_level_change_on_adding_sheet_eV": -0.209, "rigid_work_of_separation_J_per_m2": 1.839, "spacing_between_outer_planes_A": 2.241}, "largest_force_eV_per_A": 0.02, "structure_from_learned_potential": {"cell_A": [[0.0, 5.495, 0.0], [-12.689, 0.0, 0.0], [0.0, 0.0, 29.599]], "symbols": ["Mo", "S", "S", "Mo", "S", "S", "Mo", "S", "S", "Mo", "S", "S", "Mo", "S", "S", "Mo", "S", "S", "Mo", "S", "S", "Mo", "S", "S", "Os", "Os", "Os", "Os", "Os", "Os", "Os", "Os", "Os", "Os", "Os", "Os", "Os", "Os", "Os", "Os", "Os", "Os", "Os", "Os", "Os", "Os", "Os", "Os", "Os", "Os", "Os", "Os", "Os", "Os", "Os", "Os", "Os", "Os", "Os", "Os", "Os", "Os", "Os", "Os", "Os", "Os", "Os", "Os", "Os", "Os", "Os", "Os", "Os", "Os", "Os", "Os", "Os", "Os", "Os", "Os", "Os", "Os", "Os", "Os"], "positions_A": [[-9.81, 3.718, 20.968], [-9.793, 5.533, 22.553], [-9.691, 5.54, 19.399], [-11.341, 6.468, 20.967], [-11.359, 8.28, 22.553], [-11.458, 8.287, 19.396], [-6.595, 3.726, 20.999], [-6.612, 5.537, 22.6], [-6.614, 5.553, 19.474], [-8.187, 6.454, 21.026], [-8.212, 8.317, 22.541], [-8.199, 8.283, 19.416], [-3.43, 3.72, 21.034], [-3.431, 5.56, 22.584], [-3.494, 5.536, 19.427], [-5.033, 6.466, 21.036], [-5.03, 8.308, 22.585], [-4.968, 8.284, 19.428], [-0.275, 3.706, 21.024], [-0.25, 5.569, 22.539], [-0.261, 5.536, 19.416], [-1.869, 6.472, 20.996], [-1.85, 8.284, 22.597], [-1.844, 8.3, 19.472], [-8.416, 2.749, 17.134], [-4.32, 2.749, 17.163], [0.062, 2.749, 17.192], [-8.524, 0.002, 17.192], [-4.141, 0.001, 17.162], [-0.044, 0.003, 17.134], [-6.345, 4.177, 16.362], [-2.111, 4.077, 16.367], [-10.572, 4.127, 16.357], [-6.344, 1.329, 16.366], [-2.11, 1.429, 16.362], [-10.572, 1.381, 16.358], [-8.46, 4.121, 14.815], [-4.23, 4.121, 14.815], [0.0, 4.121, 14.815], [-8.46, 1.374, 14.815], [-4.23, 1.374, 14.815], [0.0, 1.374, 14.815], [-6.345, 0.0, 14.034], [-2.115, 0.0, 14.034], [-10.574, 0.0, 14.034], [-6.345, 2.747, 14.034], [-2.115, 2.747, 14.034], [-10.574, 2.747, 14.034], [-8.46, 5.495, 12.427], [-4.23, 5.495, 12.427], [0.0, 5.495, 12.427], [-8.46, 2.747, 12.427], [-4.23, 2.747, 12.427], [0.0, 2.747, 12.427], [-6.345, 1.374, 11.642], [-2.115, 1.374, 11.642], [-10.574, 1.374, 11.642], [-6.345, 4.121, 11.642], [-2.115, 4.121, 11.642], [-10.574, 4.121, 11.642], [-8.46, 1.374, 10.035], [-4.23, 1.374, 10.035], [0.0, 1.374, 10.035], [-8.46, 4.121, 10.035], [-4.23, 4.121, 10.035], [0.0, 4.121, 10.035], [-6.345, 2.747, 9.24], [-2.115, 2.747, 9.24], [-10.574, 2.747, 9.24], [-6.345, 0.0, 9.24], [-2.115, 0.0, 9.24], [-10.574, 0.0, 9.24], [-8.46, 2.747, 7.673], [-4.23, 2.747, 7.673], [0.0, 2.747, 7.673], [-8.46, 5.495, 7.673], [-4.23, 5.495, 7.673], [0.0, 5.495, 7.673], [-6.345, 4.121, 7.0], [-2.115, 4.121, 7.0], [-10.574, 4.121, 7.0], [-6.345, 1.374, 7.0], [-2.115, 1.374, 7.0], [-10.574, 1.374, 7.0]]}, "structure_after_dft": {"cell_A": [[0.0, 5.495, 0.0], [-12.689, 0.0, 0.0], [0.0, 0.0, 29.599]], "symbols": ["Mo", "S", "S", "Mo", "S", "S", "Mo", "S", "S", "Mo", "S", "S", "Mo", "S", "S", "Mo", "S", "S", "Mo", "S", "S", "Mo", "S", "S", "Os", "Os", "Os", "Os", "Os", "Os", "Os", "Os", "Os", "Os", "Os", "Os", "Os", "Os", "Os", "Os", "Os", "Os", "Os", "Os", "Os", "Os", "Os", "Os", "Os", "Os", "Os", "Os", "Os", "Os", "Os", "Os", "Os", "Os", "Os", "Os", "Os", "Os", "Os", "Os", "Os", "Os", "Os", "Os", "Os", "Os", "Os", "Os", "Os", "Os", "Os", "Os", "Os", "Os", "Os", "Os", "Os", "Os", "Os", "Os"], "positions_A": [[-9.798, 3.711, 20.949], [-9.785, 5.529, 22.518], [-9.664, 5.539, 19.379], [-11.349, 6.458, 20.949], [-11.362, 8.277, 22.518], [-11.482, 8.286, 19.379], [-6.6, 3.724, 20.968], [-6.608, 5.527, 22.57], [-6.641, 5.545, 19.43], [-8.173, 6.463, 21.021], [-8.205, 8.322, 22.522], [-8.202, 8.273, 19.401], [-3.41, 3.718, 21.005], [-3.439, 5.558, 22.536], [-3.515, 5.537, 19.398], [-5.047, 6.464, 21.005], [-5.018, 8.306, 22.535], [-4.943, 8.284, 19.399], [-0.284, 3.716, 21.021], [-0.253, 5.575, 22.522], [-0.256, 5.526, 19.4], [-1.858, 6.471, 20.968], [-1.85, 8.274, 22.569], [-1.816, 8.293, 19.43], [-8.405, 2.745, 17.134], [-4.336, 2.744, 17.142], [0.084, 2.742, 17.208], [-8.544, -0.006, 17.208], [-4.123, -0.003, 17.142], [-0.054, -0.002, 17.134], [-6.354, 4.192, 16.373], [-2.104, 4.069, 16.376], [-10.575, 4.129, 16.36], [-6.355, 1.322, 16.376], [-2.105, 1.444, 16.373], [-10.574, 1.382, 16.36], [-8.46, 4.121, 14.809], [-4.23, 4.121, 14.809], [0.0, 4.121, 14.809], [-8.46, 1.374, 14.809], [-4.23, 1.374, 14.809], [0.0, 1.374, 14.809], [-6.345, 0.0, 14.053], [-2.115, 0.0, 14.053], [-10.574, 0.0, 14.053], [-6.345, 2.747, 14.053], [-2.115, 2.747, 14.053], [-10.574, 2.747, 14.053], [-8.46, 5.495, 12.442], [-4.23, 5.495, 12.442], [0.0, 5.495, 12.442], [-8.46, 2.747, 12.442], [-4.23, 2.747, 12.442], [0.0, 2.747, 12.442], [-6.345, 1.374, 11.65], [-2.115, 1.374, 11.65], [-10.574, 1.374, 11.65], [-6.345, 4.121, 11.65], [-2.115, 4.121, 11.65], [-10.574, 4.121, 11.65], [-8.46, 1.374, 10.047], [-4.23, 1.374, 10.047], [0.0, 1.374, 10.047], [-8.46, 4.121, 10.047], [-4.23, 4.121, 10.047], [0.0, 4.121, 10.047], [-6.345, 2.747, 9.274], [-2.115, 2.747, 9.274], [-10.574, 2.747, 9.274], [-6.345, 0.0, 9.274], [-2.115, 0.0, 9.274], [-10.574, 0.0, 9.274], [-8.46, 2.747, 7.688], [-4.23, 2.747, 7.688], [0.0, 2.747, 7.688], [-8.46, 5.495, 7.688], [-4.23, 5.495, 7.688], [0.0, 5.495, 7.688], [-6.345, 4.121, 6.999], [-2.115, 4.121, 6.999], [-10.574, 4.121, 6.999], [-6.345, 1.374, 6.999], [-2.115, 1.374, 6.999], [-10.574, 1.374, 6.999]]}}], "notes_on_the_results": {"notes": ["the sheet is chemically bound, by over 1 J/m², so mixed states may lie in its gap, and the barriers only say where the free sheet's edges would lie"]}, "run_times": ["starting structure from the learned potential PET-MAD, 2 runs (72 to 84 atoms): 65 to 68 s each on 16 vCPUs (AMD EPYC).", "r²SCAN+rVV10 relaxation in our DFT code, 2 runs (72 to 84 atoms): 519 to 967 s each on 16 vCPUs (AMD EPYC).", "r²SCAN+rVV10 single point in our DFT code, 2 runs (72 to 84 atoms): 76 to 150 s each on 60 vCPUs (AMD EPYC, Intel Xeon).", "r²SCAN+rVV10 single points on the whole and its two parts in our DFT code, 2 runs (72 to 84 atoms): 139 to 373 s each on 16 vCPUs (AMD EPYC)."]}